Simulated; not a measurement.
{"formula": "Na3Tl3MgI8", "space_group": "R-3m", "property": "orbital make-up of the electronic states", "method": {"name": "r²SCAN+rVV10, with Löwdin's projections of the states", "program": "our DFT code", "known_error": "In our tests on 61 crystals, our DFT code and VASP agreed within 0.05 eV on a centre and 1 point on a share nine times in ten, but another choice of orbitals often changes a share by 10 to 60% of itself, and typically moves a centre by 0.1 eV, or by 0.3 for an early metal's d and 0.7 for a metal's p."}, "notes": ["Our DFT code projects the states on free atoms' orbitals, made orthogonal by Löwdin's method, and our own script averages over energy, so counts and shares are approximate.", "A shell's centre is the mean energy of the middle 80% of its filled states, over all its element's atoms, and its marks are the means around their 10% and 90% points. Its count includes its share of the bonds, so a formally empty shell has one too.", "Energies are from the valence-band top, and states are counted down to −17 eV. A shell may have gaps between its marks, so its centre is a mean and needn't be a level. Weight in a distant band can pull a mark far out, and the centre too.", "The shares of the highest filled and the lowest empty state are means over any states that are degenerate with them. Those within 0.3 eV can differ, since a flatter band nearby can outweigh that state.", "The rest of the states lies in shells that aren't named, such as most elements' outer s, or in no orbital, as between the atoms. Most metals' empty p shells aren't projected on, so their neighbours' counts and shares take in part of that weight.", "These states are calculated without spin–orbit coupling, which would split I 5p and Tl 6p.", "The remaining notes are on the crystal's structure and ground state.", "Without spin–orbit coupling, the gap in r²SCAN+rVV10 of a halide of Tl or Pb is typically about 10% too narrow.", "With spin–orbit coupling a gap in r²SCAN+rVV10 is usually too narrow, so it needn't be nearer the real one than the gap without."], "structure": {"cell": {"a": 9.099, "c": 24.241}, "sites": [["Na", "9d", 0.5, 0, 0.5], ["Tl", "9e", 0.5, 0, 0], ["Mg", "3b", 0, 0, 0.5], ["I", "6c", 0, 0, 0.2405], ["I", "18h", 0.1557, 0.8443, 0.5694]], "relaxed_in": "r²SCAN+rVV10", "starting_structure": "a calculated one from the Alexandria database"}, "values": {"filled_shells": {"Tl 6s": {"electrons_per_atom": 2.0, "centre_eV": -4.17, "lower_mark_eV": -5.1, "upper_mark_eV": -0.6}, "Tl 6p": {"electrons_per_atom": 0.9, "centre_eV": null, "lower_mark_eV": null, "upper_mark_eV": -1.4}, "I 5p": {"electrons_per_atom": 5.5, "centre_eV": -1.75, "lower_mark_eV": -3.1, "upper_mark_eV": -0.9}}, "shares_within_0.3_eV_of_the_valence_band_top_percent": {"I 5p": 77, "Tl 6s": 22, "Tl 6p": 1, "the rest": 1}, "shares_within_0.3_eV_of_the_conduction_band_bottom_percent": {"Tl 6p": 68, "I 5p": 13, "the rest": 19}, "shares_of_the_highest_filled_state_percent": {"I 5p": 78, "Tl 6s": 22, "the rest": 1}, "shares_of_the_lowest_empty_state_percent": {"Tl 6p": 69, "I 5p": 14, "the rest": 16}}, "ground_state": {"method": "r²SCAN+rVV10", "program": "our DFT code", "energy_above_hull_meV_per_atom": 36, "magnetic_order": "none"}, "notes_on_the_results": {"notes": ["Part of Tl 6p lies far down, among the s bands, which pull its lower mark down to −12.0 eV, and can pull its centre too, which comes out at −3.77 eV, so neither is given as a value."]}, "run_times": {"this_property": ["Our DFT code, r²SCAN+rVV10 single point with density of states (15 atoms, 4×4×4 k-mesh, 8×8×8 k-mesh for the density of states): 55 s on 16 vCPUs (Intel Xeon)."]}}